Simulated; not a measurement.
{"formula": "GeS", "space_group": "P2_1/m", "property": "point defect", "of": {"defect": "Al on Ge's site"}, "method": {"name": "HSE06 supercell at one k-point, with the atoms held where r²SCAN+rVV10 left them after a search in PBEsol, and corrected for its size", "program": "VASP 6.6.1, with our DFT code for the band gap and the permittivities, our DFT code for the step to the valence-band top, and pydefect 0.10.1 for the correction", "known_error": "Twenty donors' levels were 0.13 eV from measured ones on average, but the eight deeper than 0.1 eV were 0.3 off and the worst 1.2. Any check of this hybrid's levels against measurement, here or in the notes, used r²SCAN's step from the supercell's highest filled level to the valence-band top. None was repeated with the hybrid's own step, which is used here. That step is calculated in our DFT code, and is taken to be the same in VASP."}, "notes": ["Charges from +1 to −1 were calculated, in a supercell of 48 atoms whose images lie 10.6 Å apart. There, at one mean-value k-point, away from Γ, VASP relaxed nine defect structures with PBEsol, and then, with r²SCAN+rVV10, the best at each charge that the defect held. A relaxation stops, often at its first step in the second functional, once it is predicted to gain under 4 meV more in the first or 8 meV in the second, and that gain is counted. One that runs out of steps may have up to 50 meV left. The size correction (after Kumagai and Oba) uses a static permittivity of 10 to 40 by axis.", "Only the nearest neighbours are listed, so longer bonds may be left out."], "caution": "Some of these results are doubtful; see the notes after them.", "values": {"host_band_gap_eV": 0.47, "stable_charges": [1, -1], "further_charges_may_be_stable": true, "transition_levels": [{"charges": "+1/-1", "above_valence_band_eV": 0.24, "below_conduction_band_eV": 0.23}]}, "structure": {"cell": {"a": 4.495, "b": 3.636, "c": 5.639, "beta": 110.66}, "sites": [["Ge", "2e", 0.2421, 0.25, 0.389], ["S", "2e", 0.1326, 0.25, 0.7771]], "relaxed_in": "r²SCAN+rVV10", "starting_structure": "a calculated one from the Alexandria database"}, "ground_state": {"method": "r²SCAN+rVV10", "program": "our DFT code", "energy_above_hull_meV_per_atom": 50, "magnetic_order": "none"}, "notes_on_the_results": {"notes": ["The perfect crystal gains by a distortion that a defect or a carrier set off in another calculation, so it is probably unstable at 0 K, and these numbers are for the undistorted form.", "VASP then ran HSE06 on three of the defect's structures and on the perfect cell, with the atoms held. Those are the states that were stable in r²SCAN or might become so, and the hybrid hasn't tested any other charge. The valence-band top is the perfect cell's highest level, moved by HSE06's own step from its k-point to the true top, and the gap of 0.5 eV is HSE06's by our DFT code. The step from the perfect cell's highest filled level to the valence-band top is 0.65 eV, by two HSE06 runs in our DFT code on r²SCAN+rVV10's structures: the perfect supercell at its one k-point, and the crystal's own cell on a k-mesh. Having only one k-point shifts that level, usually downwards through the exact exchange, and counting the step from it cancels that error.", "As the Fermi level rises through the gap, the defect's charge goes from +1 to −1. (+1/−1) lies 0.24 eV above the valence-band top and 0.23 eV below the conduction-band bottom. It takes more than one electron at once, but there the charge 0 lies 0.01 eV higher, so near that a negative U isn't shown.", "Counting from the valence-band top, the study from r²SCAN+rVV10's energies, in the same gap, has (+1/0) at 0.11 eV; (0/−1) at 0.17 eV.", "At a charge of −1, it has 3 S at 2.33 Å and 2 Ge at 2.63 to 2.69 Å, where Ge had 3 S at 2.42 Å and 2 Ge at 2.86 Å. At a charge of +1, it has 3 S at 2.26 to 2.32 Å and 2 Ge at 2.80 to 2.88 Å, where Ge had 3 S at 2.42 Å and 2 Ge at 2.86 Å, and lies 0.3 Å off the site.", "At a charge of +1 at least one starting structure didn't settle, or rearranged the whole cell, and is left out.", "The remaining notes are on the crystal's structure and ground state.", "Another structure of this formula, a measured one (COD 2107064) in space group Pnma, whose strongest bonds, judged by their lengths, form layers, lies 30 meV per atom below the crystal.", "In r²SCAN+rVV10, a gap as narrow as this crystal's is often half the real one, or less."]}, "run_times": {"this_property": ["Our DFT code, r²SCAN single point, 2 runs (4 atoms): 4 s (96 k-points) and 8 s (420 k-points) on 4 vCPUs (AMD EPYC).", "Our DFT code, r²SCAN single point with band energies, 4 runs (4 atoms, 270 k-points): from 5 s (bands at 20 k-points) to 10 s (bands at 390 k-points) on 4 vCPUs (AMD EPYC), summing to 29 s.", "Our DFT code, HSE06 single point with band energies, 3 runs (4 atoms, 180 k-points): from 54 s (bands at 5 k-points) to 69 s (bands at 10 k-points) on 16 vCPUs (AMD EPYC), summing to 3.0 min.", "Our DFT code, r²SCAN single point with band energies (4 atoms, 200 k-points, bands at 4 k-points): 6 s on 4 vCPUs (AMD EPYC).", "Our DFT code, r²SCAN DFPT Γ-point phonons, permittivity and Born charges with their ground state (4 atoms, 420 k-points, further k-points of its own for the field's response): 32 s on 16 vCPUs (AMD EPYC).", "pydefect, finite-size charge corrections, 10 runs: 2 to 3 s each on 4 vCPUs, summing to 22 s.", "Our DFT code, HSE06 single point of the perfect supercell for the step to the valence-band top (48 atoms, 1 k-point): 17 s on 16 vCPUs (Intel Xeon).", "Our DFT code, HSE06 single point with band edges for the step to the valence-band top (4 atoms, 210 k-points): 6 s on 16 vCPUs (Intel Xeon).", "Its runs, timed or not, include those on the perfect crystal, and the semilocal search for the defect's structures."]}}